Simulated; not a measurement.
{"formula": "BaNiO3", "space_group": "P6_3/mmc", "property": "barrier to an ion's migration", "of": {"ion": "Ba", "charge": 2, "mechanism": "interstitial", "path": "the easiest that leads in all three directions"}, "method": {"name": "r²SCAN+U (U = 2.4 eV on Ni) in a supercell, on paths from nudged elastic bands in the learned potential PET-MAD", "program": "The DFT code, with UPET 0.3.1 and ASE 3.30 for the paths", "known_error": "For insulators' own interstitials we have compared only four barriers with measurements, and plain r²SCAN was 0.2 to 0.4 eV too low for F in three fluorites, and 0.06 for Ag in AgBr; the highest of those barriers is about 1.0 eV."}, "notes": ["The barrier is the least energy, above the lowest form of one isolated interstitial, at which the hops that were found join into one network in three directions. The energy to make the interstitial, its binding to other defects, and zero-point motion are left out.", "The supercell has 60 atoms and repeats every 9.6 Å, with the crystal's lattice held. The interstitial is made by adding Ba²⁺, against a uniform background charge, so no polaron goes with it.", "The potential's own values and the hops' lengths come from structures that the learned potential PET-MAD relaxed and DFT didn't. The potential was trained on r²SCAN, and has no notion of charge.", "Within one search, any second potential only recalculates the energies, with no atom moved, and its figures aren't given here.", "The search follows a limited number of forms and hops, and can miss a lower path.", "Fixed settings of the search for hops, unless a run says otherwise: BFGS relaxes the defect's forms to 0.015 eV/Å or for 150 steps, whichever comes first. A band starts with 5 to 9 images between its ends, and has springs of 1 eV/Å² and the improved tangent. FIRE moves it to 0.3 eV/Å or for 25 steps, and then, with its top image climbing and looser limits for the others, to 0.04 eV/Å or for 80 steps. A band that passes a resting place is split there. A top image that hasn't settled is then moved on its own, by BFGS. A hop is given up if its ends relax to other places, if over 0.12 eV/Å is left on its top image, or if an atom jumps over 2.2 Å between images. In a larger cell BFGS relaxes each form and saddle to 0.01 eV/Å or for 110 steps, with a saddle kept from moving along its band. Any band still running 120 minutes into the search is stopped, and so is any relaxation at 180 minutes.", "Fixed settings of DFT's correction of a hop: it takes up to 10 quasi-Newton steps, which start from the potential's force constants and move no atom over 0.2 Å. They end once the next is predicted to change the energy by under 0.02 eV, or 0.06 after the last that is allowed, and that change is added. A saddle whose first forces reach 0.15 eV/Å (rms) is also tested by a step off it.", "The remaining notes are on the crystal's structure and ground state.", "In a compound of low-spin Fe, Co or Ni without moments, the gap in r²SCAN+U can be too wide as well as too narrow."], "caution": "Some of these results are doubtful; see the notes after them.", "structure": {"cell": {"a": 5.65, "c": 4.779}, "sites": [["Ba", "2c", "1/3", "2/3", 0.25], ["Ni", "2a", 0, 0, 0], ["O", "6h", 0.8531, 0.7062, 0.25]], "relaxed_in": "r²SCAN+U (U = 2.4 eV on Ni)", "starting_structure": "a calculated one from the Materials Project"}, "values": {"barrier_in_all_three_directions_eV": 1.31, "hops_calculated_in_DFT": [{"between": "two like forms of the interstitial", "atoms_move_by_Å": [2.68, 1.45, 1.33], "saddle_above_the_lowest_form_eV": 1.31}], "neighbours_of_the_ion_that_moves_farthest": {"at_the_limiting_saddle": "4 O at 2.22 to 2.55 Å and 3 Ni at 3.00 to 3.25 Å", "nearest_other_atom_there": "Ba at 2.87 Å", "nearest_O_there_had_they_not_moved": "1.66 to 2.60 Å"}, "by_the_learned_potential_alone": {"barrier_in_all_three_directions_without_size_correction_eV": null, "energies_along_the_limiting_hop_without_size_correction_eV": [0.0, 0.45, 1.16, 1.38, 0.66, 0.13, 0.01], "limiting_hop_bows_by_Å": 0.5}}, "ground_state": {"method": "r²SCAN+U", "program": "dft", "energy_above_hull_meV_per_atom": 0, "magnetic_order": "none"}, "notes_on_the_results": {"notes": ["As the potential relaxes it in this supercell, without DFT, the interstitial is a pair of Ba atoms 2.78 Å apart, in place of one on a site of Ba.", "The barrier isn't corrected for the strain between the defect and its periodic copies, which is often worth 0.1 eV. The potential's correction, from a cell of 180 atoms (13.7 Å), wasn't applied, since its energies, on structures that it relaxed and DFT didn't, shift there against each other by up to 0.94 eV, which is more than strain would explain, so the cell's size may matter more than usual.", "On the potential's interstitial and saddle, r²SCAN+U found forces of 0.23 eV/Å (rms). Relaxing them in r²SCAN+U moved atoms by up to 0.08 Å. That took 1 step for the interstitial and 1 step for the saddle.", "The easiest path, which crosses the crystal along c, takes 1.27 eV, by a calculation that rests partly on structures which only the potential relaxed.", "The potential's own barrier has no value, since the top of a hop that may decide the barrier changes from 1.38 to 0.44 eV between supercells of 60 and 180 atoms. Taken as they stand, its energies give 1.38 eV in this supercell.", "The remaining notes are on the crystal's structure and ground state.", "The crystal's relaxation began in space group P6_3mc with 10 atoms in the primitive cell, and ended within 0.03 Å of the higher symmetry of space group P6_3/mmc."]}, "run_times": {"this_property": ["The learned potential PET-MAD, relaxations and nudged elastic bands for an interstitial's hops (61 atoms, at least 2 paths, minima and saddles relaxed again with 181 atoms): 4.3 min on 16 vCPUs (AMD EPYC).", "The learned potential PET-MAD, finite-difference Hessian to precondition DFT's steps, 2 runs (61 atoms): 55 to 56 s each on 4 vCPUs (AMD EPYC).", "r²SCAN+U single point, 5 runs (61 atoms, 1 k-point, charged cell): 30 to 35 s each on 4 vCPUs (AMD EPYC), summing to 2.7 min.", "Together these used 87 vCPU-minutes."]}}